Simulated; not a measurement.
{"formula": "Rb2SiCl6", "space_group": "Fm-3m", "property": "Bader charges", "method": {"name": "r²SCAN+rVV10, with Bader's analysis of the density", "program": "our DFT code", "known_error": "In our tests on over 100 crystals, our DFT code's and VASP's mean charges of an element differed by 0.01 e in the median, and by about 0.3 e at most, in perchlorates, where our DFT code's match a calculation with all the electrons."}, "notes": ["A Bader charge is not an oxidation state: in a salt it's usually smaller, and in an alloy it also counts how the atoms share the space.", "Our own script averages the atoms' charges, and gives any maximum of the density on a bond between two like atoms of a non-metal or metalloid to those atoms.", "The remaining notes are on the crystal's structure and ground state.", "The gap of a halide in r²SCAN+rVV10 is typically 25 to 35% too narrow, by our tests."], "structure": {"cell": {"a": 9.732}, "sites": [["Rb", "8c", 0.25, 0.25, 0.25], ["Si", "4a", 0, 0, 0], ["Cl", "24e", 0.2287, 0, 0]], "relaxed_in": "r²SCAN+rVV10", "starting_structure": "a calculated one, made by putting other elements into a structure from the Materials Project or the Crystallography Open Database and relaxing it with the learned potential PET-OMat"}, "values": {"mean_charges_e": {"Rb": 0.87, "Si": 2.87, "Cl": -0.77}, "mean_basin_volumes_Å3": {"Rb": 25.8, "Si": 4.3, "Cl": 28.9}}, "ground_state": {"method": "r²SCAN+rVV10", "program": "our DFT code", "energy_above_hull_meV_per_atom": 0, "magnetic_order": "none"}, "run_times": {"this_property": ["Our DFT code, r²SCAN+rVV10 single point with Bader charges (9 atoms, 6×6×6 k-mesh): 26 s on 4 vCPUs (Intel Xeon)."]}}